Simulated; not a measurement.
{"formula": "Ra2CeTaO6", "space_group": "C2/m", "property": "band gap", "method": {"name": "HSE06, without phonons or spin–orbit coupling", "program": "dft", "known_error": "We have no test on such magnets, and in our tests on 44 magnetic insulators of 3d metals HSE06 missed the measured gap by 0.7 eV on average."}, "notes": ["Spin–orbit coupling, which is left out, splits a partly filled f shell, and may change this gap markedly.", "Coordinates of k are in the reciprocal axes of the conventional cell.", "The remaining notes are on the crystal's structure and ground state.", "Nearly all the compounds of Ra from which the hull is built are copies of like elements' compounds, so a missing competing phase is likelier than usual.", "r²SCAN+U can choose the wrong magnetic order, or give one to a crystal that really has none."], "caution": "The crystal's structure or ground state is in some doubt; see the notes after the results.", "values": {"band_gap_eV": 2.49, "gap_type": "direct", "valence_top_at": "zone-boundary point k = (1, 0, 0)", "conduction_bottom_at": "zone-boundary point k = (1, 0, 0)", "least_direct_gap_eV": 2.49, "band_gap_with_spin_orbit_eV": null, "sizes_of_the_largest_moments_within_atomic_spheres_μB": {"Ce": 0.93}}, "structure": {"cell": {"a": 10.668, "b": 6.157, "c": 6.174, "beta": 125.32}, "sites": [["Ra", "4i", 0.2497, 0, 0.7492], ["Ce", "2a", 0, 0, 0], ["Ta", "2d", 0, 0.5, 0.5], ["O", "4i", 0.2709, 0, 0.2422], ["O", "8j", 0.0146, 0.2702, 0.286]], "relaxed_in": "r²SCAN+U (U = 1 eV on Ce)", "starting_structure": "a guess, made by putting other elements into another crystal's structure, with its cell estimated from like compounds, by learned potentials and a fit to DFT's volumes"}, "ground_state": {"method": "r²SCAN+U", "program": "dft", "energy_above_hull_meV_per_atom": 0, "band_gap_eV": 0.99, "band_gap_with_spin_orbit_eV": 0.94, "magnetic_order": "ferromagnetic", "kind_of_order_is_decided_in_this_method": false}, "notes_on_the_results": {"notes": ["Both edges belong to the majority spin.", "The valence bands are as high at a point near k = (0.99, 0.46, −0.5), to within 0.01 eV.", "HSE06 with spin–orbit coupling isn't set up here for magnets. The change that the coupling makes in r²SCAN+U would leave a gap of 2.45 eV, but what it does to this partly filled shell there needn't hold in HSE06.", "The remaining notes are on the crystal's structure and ground state.", "The magnetic order is undecided, since the lowest states are too close to rank with confidence."]}, "run_times": {"this_property": ["HSE06 single point with band energies (10 atoms, 48 k-points, bands at 7 k-points, spin-polarised): 6.2 min on 16 vCPUs (Intel Xeon)."]}}